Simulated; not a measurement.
{"step": "SiClF2* → SiClF* + F*", "face": "IrSi(011)", "about": "Part of a network of reactions for the thermal atomic layer deposition of IrSi on itself. The slab was cut from the crystal at rev-vdW-DF2's lattice (a = 5.556, b = 3.295, c = 6.265 Å), and is 7.4 Å thick, with its lowest 50% of atoms held and Si outermost. In rev-vdW-DF2 it had the lowest surface energy, by only 1 to 3%, of 38 endings of 9 low-index faces that aren't polar, each in its smallest cell, at chemical potentials midway between those of the film's equilibria with its two neighbouring solids. In rev-vdW-DF2's tests of this slab with Cl, CO and an adatom, a finer k-mesh than the energies' moved an energy of adsorption by up to 0.03 eV (1.6%), and more held layers by 0.07 eV (4.1%), where the percentages are of those energies' mean size.", "method": "Plane-wave PAW DFT in our DFT code. rev-vdW-DF2 made the structures and vibrations, from starts that learned potentials proposed, and r²SCAN+rVV10, optB88-vdW and RPBE are single points on those structures. optB88-vdW is close kin to rev-vdW-DF2, so their agreement shows little, and RPBE has no dispersion, so it binds large fragments too weakly. A star marks what is adsorbed. Each fragment is alone in its cell on a clean face, where a film that grows is crowded and rough. Energies are electronic, with no zero-point energy unless they say so. The slab is Ir48Si48, with its lowest 48 atoms held, in a cell of 1.57 nm² by 22.5 Å, with a dipole correction. Its k-mesh is 2×2 shifted for structures and 2×2 shifted for energies, which are extrapolated from a Gaussian smearing of 0.2 eV. Each energy had a search for lower electronic states. rev-vdW-DF2's also tested for a magnet, and the other methods have spin only where it found one. Wavenumbers are with the slab held still, so by the reduced mass the stretch of a bond to one of its atoms is too low, by up to about half where that atom is much the lighter. Reactants and products are each at their lowest found, and apart, from runs that aren't among those timed here. Atoms count as bonded within 1.22 times the sum of their covalent radii plus 0.1 Å, and hollows of different stacking aren't told apart.", "search": "The learned potential PET-MAD began 18 scans and 40 guesses with the bonds half made, and refined the lowest, which it also tried at 24 other places. Another learned potential climbed from 32 copies of the lowest tops. DFT tried 3 of the lowest paths, and a lower one may exist. Moves between sites and conformers are taken to be faster than the step. One calculator jumped between all these structures, which is the likely cause of any warning on its trajectory's energy.", "known_errors": ["Against 15 barriers of small molecules on Ru, Rh, Ir and NiAl, derived from measurements (three are those of functionals that match molecular beams, one of them RPBE), the mean absolute error was 0.41 eV (46% of the mean size) in rev-vdW-DF2, 0.50 (55%) in r²SCAN+rVV10, 0.35 (39%) in optB88-vdW and 0.16 (18%) in RPBE. On average rev-vdW-DF2 put the 7 from the gas 0.56 eV (77%) too low, the 5 splittings on the surface 0.29 eV (31%) too low and the 3 recombinations 0.28 eV (22%) too high. In rev-vdW-DF2, 29 differences between them of over 0.2 eV (0.87 on average) were 58% off, and 86% had the right sign. So rev-vdW-DF2 missed our pass mark (0.2 eV and 25%, with differences under 50% off and 85% right in sign). RPBE met it. Trends between faces are barely tested. No measured case had a halogen, a precursor or a large ligand, or was on Mo or a silicide.", "A random 162 steps were searched again on PET-MAD alone, about three times as hard and from another seed. In rev-vdW-DF2 its top was over 0.1 eV lower (about 14% of a typical barrier) in 24, and that much higher in 11. Only 10 of the lower ones were converged saddles that lead to the products, and those were at most 0.5 eV lower.", "As a test of the program alone, VASP made r²SCAN+rVV10 single points on the same structures for 1099 steps of smaller fragments without spin. Its barriers differed from our DFT code's by a mean 0.004 eV (0.6% of their mean size), and by at most 0.03."], "outcome": "The top is a saddle that was converged on DFT's forces, with a negative curvature along its mode. DFT relaxations from its two sides gave the structures before and after it. Those could stop at 0.05 eV/Å, so either may be a shelf and no true minimum.", "top_above_the_reactants_eV": {"rev-vdW-DF2": 0.28, "r²SCAN+rVV10": 0.28, "optB88-vdW": 0.3, "RPBE": 0.35, "range": "0.07 eV, 23% of their mean size (0.02 eV without RPBE)"}, "reaction_energy_eV": {"rev-vdW-DF2": -0.44, "r²SCAN+rVV10": -0.47, "optB88-vdW": -0.43, "RPBE": -0.49, "range": "0.06 eV, 13% of their mean size (0.04 eV without RPBE)", "signs": "agree"}, "rates": {"about": "By transition-state theory, at kT/h over the highest in free energy of the top and the two sides, with no tunnelling, diffusion or count of equivalent paths. Where two fragments meet, a constant is per site, and is to be multiplied by both coverages. The adsorbate's atoms vibrate harmonically on a rigid slab, with imaginary modes and those under 50 cm⁻¹ raised to that, which understates the entropy of what is loosely bound.", "°C": [200, 300, 400], "forward": {"rev-vdW-DF2_zero_point_change_to_the_top_eV": -0.02, "rev-vdW-DF2_prefactor_over_the_top_at_300_°C_per_s": "2.3e+12", "log10_rate_constant_per_s": {"rev-vdW-DF2": [9.6, 10.1, 10.5], "r²SCAN+rVV10": [9.6, 10.1, 10.4], "optB88-vdW": [9.4, 9.9, 10.3], "RPBE": [8.9, 9.5, 9.9], "range": [0.7, 0.6, 0.6], "range_without_RPBE": [0.2, 0.2, 0.2]}}, "backward": {"rev-vdW-DF2_zero_point_change_to_the_top_eV": -0.01, "rev-vdW-DF2_prefactor_over_the_top_at_300_°C_per_s": "2.1e+12", "log10_rate_constant_per_s": {"rev-vdW-DF2": [4.8, 6.1, 7.1], "r²SCAN+rVV10": [4.5, 5.8, 6.8], "optB88-vdW": [4.7, 6.1, 7.0], "RPBE": [3.5, 5.1, 6.2], "range": [1.3, 1.0, 0.9], "range_without_RPBE": [0.3, 0.3, 0.3]}}}, "in_rev-vdW-DF2": {"apart": {"SiClF2*": "Si to 1 Ir; Cl to 1 Si", "F*": "F to 1 Si", "SiClF*": "Si to 2 Ir"}, "along_the_path": {"before": {"eV_against_the_top_on_the_structures_mesh": -0.08, "parting_F1–Si2_Å": 1.76, "bonded": "F to 1 Si; Si to 1 Ir and 1 Si"}, "top": {"eV_against_the_top_on_the_structures_mesh": 0.0, "parting_F1–Si2_Å": 1.93, "bonded": "F to 1 Si; Si to 2 Ir and 1 Si"}, "after": {"eV_against_the_top_on_the_structures_mesh": -0.66, "parting_F1–Si2_Å": 3.32, "bonded": "F to 1 Si; Si to 2 Ir"}}, "at_the_top": {"bonds_to_the_slab_Å": {"F1–Si(s)": [1.82], "Si2–Ir(s)": [2.3, 2.79], "Si2–Si(s)": [2.81]}, "own_bonds_Å": {"F1–Si2": 1.93, "Si2–F3": 1.61, "Si2–Cl4": 2.06}, "bader_charge_e": -0.12, "bader_charges_e": {"F1": -0.89, "Si2": 2.35, "F3": -0.85, "Cl4": -0.73}, "work_function_eV": {"clean": 4.95, "with_it": 5.12}, "d_band_centre_of_the_bonded_atoms_when_clean_eV": -2.1, "largest_move_of_a_slab_atom_Å": 0.16, "wavenumbers_cm-1": "52i 65 77 99 148 188 217 284 332 453 547 829", "structure_Å": "F1 0.00 0.00 1.82; Si2 1.86 0.34 1.43; F3 2.22 -1.04 2.17; Cl4 2.35 1.73 2.87; Si(s) -0.58 -0.05 0.10; Ir(s) 1.43 1.09 -0.70; Ir(s) 3.48 -0.79 -0.54"}}, "run_times": ["a search for a fragment's poses with the learned potential PET-MAD (100 atoms): 548 s on 16 vCPUs (AMD EPYC).", "a search for a step's saddles with the learned potential PET-MAD (100 atoms): 1,223 s on 16 vCPUs (AMD EPYC).", "rev-vdW-DF2 search for a saddle and its ends in our DFT code, with the learned potential PET-MAD choosing the steps (100 atoms): 667 s on 16 vCPUs (AMD EPYC).", "rev-vdW-DF2 relaxation of a slab in our DFT code (96 atoms): 55 s on 16 vCPUs (AMD EPYC).", "rev-vdW-DF2 single point on a slab in our DFT code, with a search for lower electronic states, 3 runs (96 to 100 atoms): 24 to 241 s each on 16 vCPUs (AMD EPYC).", "r²SCAN+rVV10 single point on a slab in our DFT code, with a search for lower electronic states, 2 runs (96 to 100 atoms): 126 to 138 s each on 16 vCPUs (AMD EPYC).", "optB88-vdW single point on a slab in our DFT code, with a search for lower electronic states, 2 runs (96 to 100 atoms): 24 to 35 s each on 16 vCPUs (AMD EPYC).", "RPBE single point on a slab in our DFT code, with a search for lower electronic states, 2 runs (96 to 100 atoms): 22 to 24 s each on 16 vCPUs (AMD EPYC).", "searches for saddles and their ends with a learned potential, and not DFT (100 atoms): 24 s on one shared H100.", "rev-vdW-DF2 force constants of an adsorbate by finite differences in our DFT code (100 atoms): 669 s on 16 vCPUs (Intel Xeon)."]}